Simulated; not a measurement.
{"formula": "YMnAlO5", "space_group": "Pbam", "property": "Bader charges", "method": {"name": "r²SCAN+U (U = 1.7 eV on Mn), with Bader's analysis of the density", "program": "our DFT code", "known_error": "In our tests on over 100 crystals, our DFT code's and VASP's mean charges of an element differed by 0.01 e in the median, and by about 0.3 e at most, in perchlorates, where our DFT code's match a calculation with all the electrons."}, "notes": ["Sites are numbered by element in the order of the structure's list, and are given only where an element's atoms differ by 0.05 e or more.", "A Bader charge is not an oxidation state: in a salt it's usually smaller, and in an alloy it also counts how the atoms share the space.", "Our own script averages the atoms' charges, and gives any maximum of the density on a bond between two like atoms of a non-metal or metalloid to those atoms.", "The remaining notes are on the crystal's structure and ground state.", "In our tests on oxides, the gap in r²SCAN with a U missed measured ones by 0.5 eV on average, and was about as often too wide as too narrow.", "r²SCAN+U can choose the wrong magnetic order, or give one to a crystal that really has none."], "values": {"mean_charges_e": {"Y": 2.27, "Mn": 2.02, "Al": 2.58, "O": -1.37}, "charges_of_unlike_sites_e": {"O1": -1.59, "O2": -1.18, "O3": -1.3, "O4": -1.4}, "mean_basin_volumes_Å3": {"Y": 11.9, "Mn": 6.5, "Al": 3.5, "O": 12.5}}, "structure": {"cell": {"a": 7.208, "b": 8.365, "c": 5.587}, "sites": [["Y", "4g", 0.1339, 0.331, 0], ["Mn", "4e", 0, 0, 0.2551], ["Al", "4h", 0.1067, 0.6419, 0.5], ["O", "4f", 0, 0.5, 0.2797], ["O", "4g", 0.1614, 0.0557, 0], ["O", "4h", 0.1587, 0.0704, 0.5], ["O", "8i", 0.1041, 0.791, 0.2521]], "relaxed_in": "r²SCAN+U (U = 1.7 eV on Mn)", "starting_structure": "a guess, made by putting other elements into another crystal's structure, and relaxing or resizing it with learned potentials"}, "ground_state": {"method": "r²SCAN+U", "program": "our DFT code", "energy_above_hull_meV_per_atom": 0, "magnetic_order": "antiferromagnetic"}, "run_times": {"this_property": ["Our DFT code, r²SCAN+U single point with Bader charges (64 atoms, 64 k-points, spin-polarised): 4.0 min on 16 vCPUs (AMD EPYC)."]}}